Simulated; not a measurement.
{"formula": "TeO2", "space_group": "P4_12_12", "property": "point defect", "of": {"defect": "F on O's site"}, "method": {"name": "DD-RSH-CAM supercell at one k-point, with the atoms relaxed from where r²SCAN left them after a search in PBEsol, and corrected for its size, with r²SCAN's changes of energy in a larger supercell of 96 atoms", "program": "VASP 6.6.1, with our DFT code for the band gap and the permittivities, and pydefect 0.10.1 for the correction", "known_error": "Seventeen donors' levels were 0.19 eV from measured ones on average, but the six deeper than 0.1 eV were 0.4 off and the worst 1.7; those tests had no larger supercell and no relaxation in the hybrid."}, "notes": ["Only the nearest neighbours are listed, so longer bonds may be left out.", "In our tests on nine oxides of Zn, Cd or main-group metals, DD-RSH-CAM's gap was always wider than the measured one, by 0.7 eV on average. So this gap may be too wide, and levels may lie nearer one edge or both than is given.", "The remaining notes are on the crystal's structure and ground state.", "The gap in r²SCAN is typically 20 to 30% too narrow, by our tests."], "caution": "Some of these results are doubtful; see the notes after them.", "structure": {"cell": {"a": 4.845, "c": 7.704}, "sites": [["Te", "4a", 0.0299, 0.0299, 0], ["O", "8b", 0.1389, 0.262, 0.184]], "relaxed_in": "r²SCAN", "starting_structure": "a calculated one from the Materials Project"}, "values": {"host_band_gap_eV": 4.94, "stable_charges": [1, -1], "transition_levels": [{"charges": "+1/-1", "above_valence_band_eV": 3.23, "below_conduction_band_eV": 1.71}]}, "ground_state": {"method": "r²SCAN", "program": "our DFT code", "energy_above_hull_meV_per_atom": 0, "magnetic_order": "none"}, "notes_on_the_results": {"notes": ["Charges from +1 to −1 were calculated, in a supercell of 48 atoms whose images lie 9.7 Å apart. There, at one mean-value k-point, away from Γ, VASP relaxed 20 defect structures with PBEsol, and then, with r²SCAN, the best at each charge that the defect held. A relaxation stops, often at its first step in the second functional, once it is predicted to gain under 4 meV more in the first or 8 meV in the second, and that gain is counted. One that runs out of steps may have up to 50 meV left. The size correction (after Kumagai and Oba) uses a static permittivity of 20 to 24 by axis. Each of two sites of O had its own search through the charges. The numbers here are for the site O, on which the defect costs least in r²SCAN, to within 0.05 eV, at a charge of −1.", "VASP then relaxed the perfect cell and three of the defect's structures in DD-RSH-CAM, on the same lattice. The perfect cell's atoms moved by up to 0.05 Å, which gained 0.70 eV, and the defect's structures were given the same moves beforehand. The valence-band top is the perfect cell's highest level, moved by r²SCAN's step from its k-point to the true top. The gap of 4.94 eV is DD-RSH-CAM's by our DFT code on r²SCAN's structure, plus the 0.03 eV by which relaxing widened it at the cell's k-point. These values leave out spin–orbit coupling, which narrows the ground state's gap by 0.09 eV. DD-RSH-CAM's share of exact exchange falls from 100% at short range to 20% at long range, which is the inverse of the crystal's electronic permittivity, and is half way between at 0.4 Å.", "With r²SCAN, VASP also relaxed the states that are stable or nearly so in a larger supercell, of 96 atoms whose images lie 12.4 Å apart, and corrected them likewise. That changed their energies by +0.03 eV at +1, +0.01 eV at 0 and +0.01 eV at −1. DD-RSH-CAM wasn't run in that cell, and its energies at those charges are given the same changes.", "As the Fermi level rises through the gap, the defect's charge goes from +1 to −1. (+1/−1) lies 3.23 eV above the valence-band top and 1.71 eV below the conduction-band bottom. It takes more than one electron at once (negative U), and there the charge 0 lies 0.27 eV higher.", "Counting from the valence-band top, the study from r²SCAN's energies, in HSE06's gap of 4.2 eV, has (+1/−1) at 2.83 eV. That puts (+1/−1) 1.33 eV below HSE06's conduction-band bottom.", "At a charge of +1, it has 1 Te at 1.91 Å, where O had 2 Te at 1.85 to 2.09 Å (of which 1 Te is now 2.54 Å away). At a charge of −1, it has 1 Te at 2.06 Å and 1 O at 2.43 Å, where O had 2 Te at 1.85 to 2.09 Å (of which 1 Te is now 2.80 Å away), and lies 1.1 Å off the site.", "The defect's own relaxation in DD-RSH-CAM gained 0.03 eV at +1, 0.03 eV at 0 and 0.08 eV at −1.", "The following capture's numbers are only for information, and aren't settled, since one of its two states isn't counted as stable. At a charge of −1 the defect can capture a hole from the valence-band top, which frees 2.96 eV. The atoms then move, by 5.7 amu^½ Å in mass-weighted distance, and give 1.04 eV to phonons, so the emission peaks at 1.92 eV. Of that relaxation, 0.33 eV is the correction for the cell's size, mostly for the ions' polarisation beyond it. The motion and its forces are only those within the cell. By the forces that set off that motion, the phonons' mean energy is 51 meV, and so the Huang–Rhys factor is 20. That makes the band 0.54 eV wide at half its height in the cold, and 0.62 eV at 300 K. The two states' parabolas cross 0.89 eV up, which is the classical barrier to capture without light. Any error in DD-RSH-CAM's gap passes into these energies. This capture is at the level (0/−1), 2.96 eV above the valence-band top and 1.97 eV below the conduction-band bottom. That isn't among the levels above, since the state at a charge of 0 misses being stable by 0.27 eV where it comes nearest. In that state, with one unpaired electron and 73% of the atoms' spin on one Te, it has 1 Te at 2.04 Å, where O had 2 Te at 1.85 to 2.09 Å (of which 1 Te is now 2.66 Å away), and lies 0.7 Å off the site.", "The levels on the other site are only for information, and are from r²SCAN's energies in the first supercell, counted from HSE06's valence-band top. On O it costs 0.01 eV more in mid-gap, and has (+1/−1) at 2.85 eV.", "Another form of this crystal is 1 meV per atom lower, so this one may be unstable to a distortion that this supercell can't hold.", "The remaining notes are on the crystal's structure and ground state.", "The crystal's relaxation began in space group P2_12_12_1 with 12 atoms in the primitive cell, and ended within 0.03 Å of the higher symmetry of space group P4_12_12."]}, "run_times": {"this_property": ["Our DFT code, r²SCAN DFPT permittivity and Born charges with their ground state (12 atoms, 75 k-points, further k-points of its own for the field's response): 7 s on 16 vCPUs (AMD EPYC).", "Our DFT code, RPA@r²SCAN dielectric matrix at one q-point with its ground state (12 atoms, 4 k-points, 754 empty bands, 150 eV screening cutoff): 18 s on 16 vCPUs (AMD EPYC).", "Our DFT code, DD-RSH-CAM single point (12 atoms, 32 k-points): 24 s on 16 vCPUs (AMD EPYC).", "Our DFT code, DD-RSH-CAM's screened stand-in single point with band energies (12 atoms, 32 k-points, bands at 3 k-points): 47 s on 16 vCPUs (AMD EPYC).", "Our DFT code, r²SCAN single point, 2 runs (12 atoms): 14 s (75 k-points) and 18 s (216 k-points) on 4 vCPUs (AMD EPYC).", "Our DFT code, HSE06 single point with band energies (12 atoms, 32 k-points, bands at 3 k-points): 34 s on 16 vCPUs (AMD EPYC).", "Our DFT code, r²SCAN single point with band energies (12 atoms, 96 k-points, bands at 4 k-points): 7 s on 4 vCPUs (AMD EPYC).", "Our DFT code, r²SCAN DFPT Γ-point phonons, permittivity and Born charges with their ground state (12 atoms, 75 k-points, further k-points of its own for the field's response): 28 s on 16 vCPUs (AMD EPYC).", "pydefect, finite-size charge corrections, 23 runs: 2 to 3 s each on 4 vCPUs (AMD EPYC), summing to 55 s.", "Its runs, timed or not, include those on the perfect crystal, and the semilocal search for the defect's structures."]}}